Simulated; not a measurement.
{"material": "amorphous MgO on InP", "family": "amorphous insulators on silicon, germanium and other cubic channels", "design": {"channel": "InP", "host": "Mg", "guest": null, "share": 0.4, "nitrogen": 0}, "what": "one periodic stack of amorphous MgO and InP(001), with two interfaces", "formula": "In48Mg91O103P40", "method": "A stack is periodic, with two abrupt interfaces on InP(001), and has no native oxide, interlayer, hydrogen or fixed charge. Both of the channel's faces end in In. The insulator has just enough extra anions to take the electrons of the faces' cut bonds. The insulator was melted and quenched between the faces by the learned potential PET-MAD, with every mass set to 25 u, under restraints that keep the channel whole, its back bonds free of anions, the anions apart and the film unpolarised. Then r²SCAN relaxed it for up to about eight steps at one k-point, with the channel's inner planes held, and lined up the two sides by the potentials at their atoms. The insulator's edges are medians over 6 cells of the glass alone, which PET-MAD quenched and r²SCAN relaxed. They are from PBE0 with 1/ε∞ of exact exchange, in one snapshot of PET-MAD's zero-point and 300 K vibrations. The channel's edges are HSE06's at r²SCAN's lattice, with the valence edge raised as spin–orbit coupling raises r²SCAN's. The code is our DFT code, but for the channel's lattice and spin–orbit shift and the glass's ε∞, which are VASP's.", "check_against_measurements": {"summary": "This method failed its check, against internal photoemission from one group on 12 channels and photoemission from seven groups on silicon. Between channels, a change in the insulator's conduction edge over the channel's valence edge was 0.68 eV off (root mean square), where 0.5 was allowed and predicting no change gives 0.70. A change of insulator was 0.69 eV off for electrons, against 0.64, and 0.87 for holes, against 0.92. Without silica, both were about twice as far off as predicting no change. Against internal photoemission, the conduction edges of insulators other than silica lay 0.5 eV too low on silicon, on average, and 0.5 eV too high on germanium. Barriers for holes were 0.7 eV too high on average, and Al₂O₃'s and HfO₂'s on silicon 0.9 to 2.3 eV too high. Nine of the alloy channels weren't compared, SiGe among them. The channel's gap, which the barrier for electrons subtracts, is unchecked, as are the density, the permittivity and the bonds.", "properties": {}}, "caveats": ["The potential feels no long-range field, and it sets where the ions near the interface end up, and so the interface's dipole. Melting eight pairs again in r²SCAN moved their mean barriers by up to 0.7 eV, and the standard errors leave that out.", "A stack has a gap if r²SCAN gives it over 0.3 eV at its one k-point. The others are averaged in, and the mean is unsound if they are the majority.", "By our own rule, a cell is partly crystallised if its cations' strongest Bragg peak is over half a perfect crystal's. Glassy ones have 0.15 to 0.4 of it, and some lie between.", "The hybrid's gaps of these glasses can miss those of real films by about 2 eV either way. Silica's is 9.9 eV against a measured 8.9 (Afanas'ev and Stesmans, 2000)."], "this_stack": {"electron_barrier_ev": 1.769, "hole_barrier_ev": 2.562, "r2scan_gap_at_one_k_point_ev": 1.605}, "mean_of_all_stacks": {"electron_barrier_ev": 2.18, "hole_barrier_ev": 2.151, "percent_with_a_gap": 100.0}, "partly_crystallised": false, "strongest_bragg_peak_of_the_cations": 0.165, "mean_atom_of_the_channel_faces": {"bonds_to_insulator_anions": 2.5, "bonds_to_insulator_cations": 1.5, "bonds_along_the_face": 0.0, "share_with_under_four_bonds": 0.0}, "largest_force_left_ev_angstrom": 0.083, "quench_ps": 14.7, "structure_from_learned_potential": {"lattice_angstrom": [[11.81, 0.0, 0.0], [0.0, 11.81, 0.0], [0.0, 0.0, 32.917]], "sites_fractional": [["In", 0.0077, 0.9163, 0.4682], ["In", 0.2679, 0.2533, 0.455], ["In", 0.0353, 0.4777, 0.4408], ["In", 0.2301, 0.7345, 0.4495], ["In", 0.5519, 0.9981, 0.4509], ["In", 0.7358, 0.2515, 0.4532], ["In", 0.5441, 0.5548, 0.4435], ["In", 0.761, 0.7625, 0.431], ["P", 0.152, 0.353, 0.3986], ["P", 0.3929, 0.1187, 0.4121], ["P", 0.1245, 0.8767, 0.4043], ["P", 0.3767, 0.6335, 0.4027], ["P", 0.6257, 0.385, 0.4047], ["P", 0.8802, 0.1257, 0.4127], ["P", 0.6307, 0.8855, 0.3935], ["P", 0.8937, 0.6156, 0.4026], ["In", 0.9949, 0.2421, 0.3609], ["In", 0.2565, 0.0064, 0.3615], ["In", 0.0047, 0.7535, 0.3573], ["In", 0.2583, 0.5035, 0.3577], ["In", 0.4993, 0.2515, 0.3605], ["In", 0.7668, 0.0203, 0.3582], ["In", 0.4974, 0.7514, 0.356], ["In", 0.7547, 0.5002, 0.3579], ["P", 0.125, 0.125, 0.3139], ["P", 0.375, 0.375, 0.3139], ["P", 0.125, 0.625, 0.3139], ["P", 0.375, 0.875, 0.3139], ["P", 0.625, 0.125, 0.3139], ["P", 0.875, 0.375, 0.3139], ["P", 0.625, 0.625, 0.3139], ["P", 0.875, 0.875, 0.3139], ["In", 0.0, 0.0, 0.2691], ["In", 0.25, 0.25, 0.2691], ["In", 0.0, 0.5, 0.2691], ["In", 0.25, 0.75, 0.2691], ["In", 0.5, 0.0, 0.2691], ["In", 0.75, 0.25, 0.2691], ["In", 0.5, 0.5, 0.2691], ["In", 0.75, 0.75, 0.2691], ["P", 0.125, 0.375, 0.2242], ["P", 0.375, 0.125, 0.2242], ["P", 0.125, 0.875, 0.2242], ["P", 0.375, 0.625, 0.2242], ["P", 0.625, 0.375, 0.2242], ["P", 0.875, 0.125, 0.2242], ["P", 0.625, 0.875, 0.2242], ["P", 0.875, 0.625, 0.2242], ["In", 0.0, 0.25, 0.1794], ["In", 0.25, 0.0, 0.1794], ["In", 0.0, 0.75, 0.1794], ["In", 0.25, 0.5, 0.1794], ["In", 0.5, 0.25, 0.1794], ["In", 0.75, 0.0, 0.1794], ["In", 0.5, 0.75, 0.1794], ["In", 0.75, 0.5, 0.1794], ["P", 0.125, 0.125, 0.1345], ["P", 0.375, 0.375, 0.1345], ["P", 0.125, 0.625, 0.1345], ["P", 0.375, 0.875, 0.1345], ["P", 0.625, 0.125, 0.1345], ["P", 0.875, 0.375, 0.1345], ["P", 0.625, 0.625, 0.1345], ["P", 0.875, 0.875, 0.1345], ["In", 0.9981, 0.0008, 0.089], ["In", 0.2457, 0.2596, 0.0873], ["In", 0.007, 0.4943, 0.0883], ["In", 0.243, 0.7551, 0.0897], ["In", 0.4874, 0.0156, 0.0907], ["In", 0.7515, 0.2502, 0.0889], ["In", 0.4997, 0.5019, 0.0891], ["In", 0.747, 0.7537, 0.0896], ["P", 0.119, 0.3699, 0.0372], ["P", 0.3897, 0.1567, 0.0397], ["P", 0.1168, 0.8742, 0.0436], ["P", 0.3698, 0.6255, 0.0455], ["P", 0.6294, 0.38, 0.0437], ["P", 0.8755, 0.1266, 0.0419], ["P", 0.6082, 0.8815, 0.049], ["P", 0.8835, 0.6311, 0.0453], ["In", 0.9946, 0.2263, 0.9846], ["In", 0.241, 0.0279, 0.0123], ["In", 0.0071, 0.711, 0.9895], ["In", 0.2522, 0.5065, 0.9959], ["In", 0.5265, 0.2831, 0.984], ["In", 0.7213, 0.0148, 0.006], ["In", 0.4582, 0.7859, 0.0061], ["In", 0.7717, 0.4944, 0.003], ["O", 0.5048, 0.7657, 0.9459], ["O", 0.3701, 0.0314, 0.8893], ["Mg", 0.0293, 0.9975, 0.7389], ["Mg", 0.9568, 0.1704, 0.795], ["O", 0.8712, 0.4027, 0.7851], ["O", 0.8778, 0.6137, 0.5125], ["O", 0.4464, 0.0175, 0.8005], ["O", 0.5019, 0.3298, 0.7516], ["Mg", 0.0541, 0.7171, 0.6264], ["Mg", 0.9334, 0.4903, 0.6729], ["Mg", 0.0144, 0.0029, 0.9339], ["O", 0.6179, 0.3597, 0.9337], ["O", 0.4114, 0.4275, 0.9612], ["Mg", 0.2067, 0.8228, 0.761], ["Mg", 0.238, 0.9335, 0.8745], ["O", 0.2383, 0.8964, 0.564], ["Mg", 0.8137, 0.0161, 0.5073], ["Mg", 0.1833, 0.2481, 0.6075], ["Mg", 0.7236, 0.8865, 0.7015], ["Mg", 0.8348, 0.5443, 0.7555], ["Mg", 0.7093, 0.0708, 0.611], ["Mg", 0.5017, 0.6801, 0.6727], ["O", 0.9345, 0.3336, 0.6505], ["O", 0.2976, 0.7281, 0.7171], ["Mg", 0.9573, 0.7483, 0.9001], ["O", 0.4343, 0.127, 0.6944], ["O", 0.9531, 0.6093, 0.9373], ["Mg", 0.3458, 0.8383, 0.6089], ["Mg", 0.834, 0.8606, 0.5943], ["Mg", 0.7631, 0.4, 0.8307], ["Mg", 0.7666, 0.2656, 0.9394], ["Mg", 0.4232, 0.5878, 0.5864], ["Mg", 0.7999, 0.3092, 0.7402], ["Mg", 0.2085, 0.7421, 0.543], ["Mg", 0.6429, 0.7087, 0.763], ["Mg", 0.3625, 0.237, 0.5377], ["O", 0.6886, 0.9914, 0.8687], ["O", 0.6735, 0.1005, 0.4849], ["O", 0.3775, 0.0714, 0.5398], ["Mg", 0.6089, 0.2965, 0.8802], ["O", 0.1048, 0.1033, 0.5907], ["O", 0.3953, 0.5069, 0.7972], ["Mg", 0.5904, 0.8305, 0.6071], ["O", 0.0583, 0.6535, 0.5684], ["O", 0.9745, 0.8336, 0.8502], ["Mg", 0.8139, 0.8943, 0.8475], ["Mg", 0.4763, 0.5086, 0.8484], ["Mg", 0.4159, 0.4685, 0.6867], ["Mg", 0.419, 0.7001, 0.8961], ["Mg", 0.8022, 0.5783, 0.9123], ["Mg", 0.2515, 0.6448, 0.6668], ["Mg", 0.0343, 0.6427, 0.5091], ["Mg", 0.3716, 0.9128, 0.5266], ["O", 0.0415, 0.8465, 0.7646], ["Mg", 0.9351, 0.3559, 0.5926], ["Mg", 0.9279, 0.976, 0.6647], ["Mg", 0.4575, 0.0237, 0.7425], ["O", 0.094, 0.6014, 0.86], ["Mg", 0.6756, 0.5559, 0.5917], ["Mg", 0.5255, 0.0074, 0.856], ["Mg", 0.2592, 0.0556, 0.7864], ["O", 0.2109, 0.6691, 0.7876], ["O", 0.3334, 0.5506, 0.8808], ["O", 0.1364, 0.5446, 0.6446], ["O", 0.24, 0.9022, 0.8163], ["O", 0.8577, 0.9681, 0.7222], ["Mg", 0.0609, 0.7232, 0.815], ["Mg", 0.1594, 0.414, 0.6813], ["Mg", 0.8095, 0.6481, 0.8297], ["Mg", 0.4155, 0.9028, 0.9237], ["Mg", 0.6418, 0.4915, 0.6834], ["Mg", 0.7366, 0.0326, 0.9226], ["O", 0.2899, 0.9727, 0.7325], ["O", 0.0348, 0.8402, 0.9439], ["O", 0.3903, 0.5862, 0.6452], ["Mg", 0.5608, 0.2443, 0.798], ["O", 0.6946, 0.568, 0.7901], ["Mg", 0.387, 0.089, 0.6], ["O", 0.6439, 0.6897, 0.4734], ["Mg", 0.6044, 0.7458, 0.8443], ["O", 0.7021, 0.3672, 0.5011], ["O", 0.6044, 0.9843, 0.717], ["O", 0.3381, 0.9051, 0.9787], ["O", 0.9671, 0.3868, 0.4869], ["O", 0.7787, 0.7347, 0.8871], ["O", 0.7498, 0.7228, 0.5731], ["Mg", 0.2393, 0.5537, 0.8292], ["Mg", 0.2603, 0.1064, 0.6856], ["Mg", 0.1585, 0.5488, 0.7509], ["Mg", 0.3056, 0.868, 0.6851], ["O", 0.7077, 0.2194, 0.702], ["Mg", 0.789, 0.2503, 0.6526], ["Mg", 0.3086, 0.5165, 0.5037], ["O", 0.7716, 0.2594, 0.8756], ["Mg", 0.7766, 0.7008, 0.661], ["O", 0.3507, 0.2512, 0.5974], ["Mg", 0.1401, 0.9567, 0.6224], ["Mg", 0.8376, 0.4554, 0.5139], ["Mg", 0.3385, 0.3654, 0.7682], ["O", 0.9321, 0.6432, 0.7884], ["Mg", 0.4975, 0.7301, 0.5107], ["O", 0.0931, 0.0792, 0.7859], ["Mg", 0.5561, 0.5173, 0.9372], ["O", 0.59, 0.3915, 0.8314], ["O", 0.4663, 0.835, 0.6565], ["O", 0.8334, 0.8605, 0.4797], ["Mg", 0.0167, 0.201, 0.6794], ["O", 0.1731, 0.4704, 0.9394], ["O", 0.8632, 0.1039, 0.6368], ["Mg", 0.6742, 0.7614, 0.9377], ["O", 0.1269, 0.0966, 0.9686], ["O", 0.694, 0.5943, 0.9574], ["Mg", 0.7331, 0.0873, 0.736], ["Mg", 0.5214, 0.319, 0.6053], ["O", 0.6777, 0.2372, 0.6096], ["O", 0.3627, 0.3573, 0.4951], ["O", 0.9829, 0.8755, 0.6203], ["Mg", 0.3738, 0.17, 0.8546], ["O", 0.1503, 0.4312, 0.797], ["O", 0.0404, 0.4758, 0.7191], ["Mg", 0.7661, 0.7303, 0.5144], ["Mg", 0.5577, 0.4782, 0.7736], ["O", 0.095, 0.3645, 0.5745], ["O", 0.0783, 0.0359, 0.6827], ["Mg", 0.9937, 0.4732, 0.8345], ["O", 0.5588, 0.6099, 0.8833], ["Mg", 0.3848, 0.6435, 0.7598], ["O", 0.0117, 0.2857, 0.835], ["O", 0.5481, 0.014, 0.6046], ["Mg", 0.7395, 0.1263, 0.8388], ["Mg", 0.1832, 0.6211, 0.9111], ["O", 0.5397, 0.175, 0.8522], ["Mg", 0.5438, 0.2507, 0.7005], ["O", 0.5331, 0.3773, 0.6632], ["Mg", 0.4038, 0.86, 0.8142], ["O", 0.5422, 0.4712, 0.5758], ["O", 0.1091, 0.0397, 0.8845], ["O", 0.1768, 0.6672, 0.9746], ["O", 0.2737, 0.7906, 0.9058], ["O", 0.8145, 0.4659, 0.5752], ["Mg", 0.1704, 0.1744, 0.9153], ["O", 0.8828, 0.1119, 0.9323], ["O", 0.3068, 0.9965, 0.6405], ["O", 0.9912, 0.029, 0.5153], ["O", 0.1016, 0.7866, 0.4952], ["O", 0.2789, 0.5843, 0.5567], ["Mg", 0.5523, 0.0749, 0.5373], ["O", 0.5245, 0.5775, 0.7217], ["O", 0.7885, 0.4629, 0.7061], ["O", 0.6563, 0.1449, 0.9642], ["O", 0.3371, 0.7718, 0.4973], ["O", 0.7625, 0.7348, 0.7205], ["O", 0.3039, 0.2204, 0.8004], ["O", 0.889, 0.2389, 0.5527], ["Mg", 0.1753, 0.2874, 0.8307], ["O", 0.5304, 0.9168, 0.5062], ["O", 0.7182, 0.19, 0.7842], ["Mg", 0.8929, 0.6155, 0.5772], ["Mg", 0.1525, 0.5176, 0.5863], ["O", 0.4839, 0.8415, 0.8672], ["O", 0.5405, 0.2447, 0.5444], ["O", 0.7391, 0.9028, 0.9577], ["O", 0.8676, 0.3784, 0.9674], ["O", 0.1608, 0.5722, 0.4744], ["O", 0.849, 0.5085, 0.8627], ["Mg", 0.0435, 0.9773, 0.8309], ["O", 0.038, 0.2791, 0.9243], ["Mg", 0.2033, 0.8211, 0.9586], ["O", 0.6408, 0.6208, 0.6452], ["Mg", 0.0407, 0.2765, 0.5238], ["O", 0.9528, 0.2255, 0.7371], ["Mg", 0.5083, 0.998, 0.6647], ["O", 0.4676, 0.7577, 0.5728], ["Mg", 0.8813, 0.795, 0.7617], ["Mg", 0.5325, 0.4022, 0.5202], ["Mg", 0.0093, 0.4427, 0.9374], ["O", 0.2811, 0.4622, 0.7199], ["O", 0.1848, 0.195, 0.5069], ["Mg", 0.3042, 0.409, 0.914], ["O", 0.4734, 0.558, 0.5004], ["O", 0.2702, 0.2745, 0.8827], ["Mg", 0.1605, 0.048, 0.5385], ["O", 0.9095, 0.6312, 0.6388], ["O", 0.4963, 0.7395, 0.7905], ["Mg", 0.9362, 0.093, 0.5791], ["O", 0.8925, 0.061, 0.8342], ["O", 0.7325, 0.8657, 0.6427], ["Mg", 0.719, 0.2792, 0.5544], ["O", 0.1756, 0.2535, 0.6686], ["O", 0.2072, 0.7891, 0.6408], ["O", 0.7409, 0.7955, 0.8058], ["Mg", 0.0199, 0.3641, 0.7616], ["Mg", 0.9388, 0.2013, 0.8812], ["O", 0.7865, 0.9979, 0.5646]]}, "structure_after_r2scan": {"lattice_angstrom": [[11.81, 0.0, 0.0], [0.0, 11.81, 0.0], [0.0, 0.0, 32.917]], "sites_fractional": [["In", 0.9988, 0.904, 0.4691], ["In", 0.2504, 0.2483, 0.4543], ["In", 0.0108, 0.4668, 0.4431], ["In", 0.2166, 0.7185, 0.4511], ["In", 0.5508, 0.0101, 0.4549], ["In", 0.7559, 0.2551, 0.4556], ["In", 0.5364, 0.5433, 0.4456], ["In", 0.7465, 0.7574, 0.4335], ["P", 0.1388, 0.3551, 0.3991], ["P", 0.388, 0.1206, 0.4127], ["P", 0.1225, 0.8712, 0.4062], ["P", 0.3723, 0.6274, 0.404], ["P", 0.6302, 0.3807, 0.4066], ["P", 0.8822, 0.1192, 0.4119], ["P", 0.6222, 0.8879, 0.3966], ["P", 0.8848, 0.6158, 0.404], ["In", 0.9909, 0.238, 0.3603], ["In", 0.2552, 0.0038, 0.3625], ["In", 0.0016, 0.7505, 0.3584], ["In", 0.2539, 0.4999, 0.3583], ["In", 0.4998, 0.2519, 0.3619], ["In", 0.7628, 0.0154, 0.3592], ["In", 0.4939, 0.7492, 0.3577], ["In", 0.751, 0.498, 0.3582], ["P", 0.125, 0.125, 0.3139], ["P", 0.375, 0.375, 0.3139], ["P", 0.125, 0.625, 0.3139], ["P", 0.375, 0.875, 0.3139], ["P", 0.625, 0.125, 0.3139], ["P", 0.875, 0.375, 0.3139], ["P", 0.625, 0.625, 0.3139], ["P", 0.875, 0.875, 0.3139], ["In", 0.0, 0.0, 0.2691], ["In", 0.25, 0.25, 0.2691], ["In", 0.0, 0.5, 0.2691], ["In", 0.25, 0.75, 0.2691], ["In", 0.5, 0.0, 0.2691], ["In", 0.75, 0.25, 0.2691], ["In", 0.5, 0.5, 0.2691], ["In", 0.75, 0.75, 0.2691], ["P", 0.125, 0.375, 0.2242], ["P", 0.375, 0.125, 0.2242], ["P", 0.125, 0.875, 0.2242], ["P", 0.375, 0.625, 0.2242], ["P", 0.625, 0.375, 0.2242], ["P", 0.875, 0.125, 0.2242], ["P", 0.625, 0.875, 0.2242], ["P", 0.875, 0.625, 0.2242], ["In", 0.0, 0.25, 0.1794], ["In", 0.25, 0.0, 0.1794], ["In", 0.0, 0.75, 0.1794], ["In", 0.25, 0.5, 0.1794], ["In", 0.5, 0.25, 0.1794], ["In", 0.75, 0.0, 0.1794], ["In", 0.5, 0.75, 0.1794], ["In", 0.75, 0.5, 0.1794], ["P", 0.125, 0.125, 0.1345], ["P", 0.375, 0.375, 0.1345], ["P", 0.125, 0.625, 0.1345], ["P", 0.375, 0.875, 0.1345], ["P", 0.625, 0.125, 0.1345], ["P", 0.875, 0.375, 0.1345], ["P", 0.625, 0.625, 0.1345], ["P", 0.875, 0.875, 0.1345], ["In", 0.0006, 0.9978, 0.0892], ["In", 0.2453, 0.2581, 0.087], ["In", 0.0088, 0.4911, 0.0879], ["In", 0.2451, 0.7518, 0.0891], ["In", 0.4887, 0.0129, 0.0905], ["In", 0.7523, 0.2483, 0.0889], ["In", 0.501, 0.5002, 0.089], ["In", 0.7481, 0.7511, 0.0899], ["P", 0.1121, 0.3591, 0.0371], ["P", 0.3858, 0.149, 0.0396], ["P", 0.1125, 0.8657, 0.0437], ["P", 0.3674, 0.6172, 0.045], ["P", 0.6246, 0.3714, 0.0439], ["P", 0.8744, 0.1204, 0.0431], ["P", 0.6046, 0.8727, 0.0502], ["P", 0.8785, 0.6231, 0.0455], ["In", 0.9825, 0.2058, 0.9814], ["In", 0.2375, 0.0177, 0.0128], ["In", 0.9972, 0.6928, 0.9878], ["In", 0.2464, 0.4915, 0.9967], ["In", 0.5186, 0.2687, 0.9859], ["In", 0.7228, 0.0029, 0.0084], ["In", 0.4576, 0.7766, 0.006], ["In", 0.7698, 0.4811, 0.0033], ["O", 0.5029, 0.7556, 0.9457], ["O", 0.3522, 0.0139, 0.8897], ["Mg", 0.0147, 0.9619, 0.7369], ["Mg", 0.9125, 0.1291, 0.7922], ["O", 0.8334, 0.3774, 0.7788], ["O", 0.8629, 0.5951, 0.5147], ["O", 0.4169, 0.9977, 0.8019], ["O", 0.492, 0.2989, 0.7546], ["Mg", 0.0328, 0.715, 0.6256], ["Mg", 0.9405, 0.4811, 0.6713], ["Mg", 0.0052, 0.9816, 0.9355], ["O", 0.6047, 0.3408, 0.9341], ["O", 0.4025, 0.4143, 0.9623], ["Mg", 0.1959, 0.7924, 0.7571], ["Mg", 0.2238, 0.9078, 0.8752], ["O", 0.2274, 0.8733, 0.5666], ["Mg", 0.8056, 0.0032, 0.509], ["Mg", 0.1571, 0.2361, 0.6081], ["Mg", 0.7006, 0.8723, 0.6999], ["Mg", 0.8131, 0.5277, 0.7579], ["Mg", 0.6819, 0.0349, 0.6116], ["Mg", 0.46, 0.6603, 0.6793], ["O", 0.9004, 0.3188, 0.6549], ["O", 0.2979, 0.7004, 0.7147], ["Mg", 0.9639, 0.72, 0.896], ["O", 0.4066, 0.1096, 0.696], ["O", 0.9477, 0.5864, 0.9379], ["Mg", 0.3387, 0.82, 0.6087], ["Mg", 0.8097, 0.843, 0.596], ["Mg", 0.7661, 0.3645, 0.8325], ["Mg", 0.7546, 0.2504, 0.9405], ["Mg", 0.4037, 0.5612, 0.5895], ["Mg", 0.8156, 0.3163, 0.7224], ["Mg", 0.1956, 0.7214, 0.5457], ["Mg", 0.6242, 0.6961, 0.7647], ["Mg", 0.3336, 0.2269, 0.5375], ["O", 0.6657, 0.9633, 0.8749], ["O", 0.6828, 0.1026, 0.4863], ["O", 0.3307, 0.0589, 0.54], ["Mg", 0.5943, 0.2745, 0.8807], ["O", 0.0905, 0.0876, 0.5908], ["O", 0.3818, 0.4777, 0.7997], ["Mg", 0.5837, 0.7676, 0.6152], ["O", 0.0423, 0.6384, 0.5708], ["O", 0.96, 0.816, 0.8478], ["Mg", 0.7975, 0.8677, 0.8528], ["Mg", 0.4715, 0.488, 0.8488], ["Mg", 0.3906, 0.4382, 0.6871], ["Mg", 0.4112, 0.6828, 0.8977], ["Mg", 0.7973, 0.56, 0.9132], ["Mg", 0.2251, 0.6187, 0.6669], ["Mg", 0.0169, 0.6341, 0.5113], ["Mg", 0.344, 0.901, 0.5234], ["O", 0.029, 0.8051, 0.7569], ["Mg", 0.9067, 0.3351, 0.595], ["Mg", 0.9088, 0.954, 0.6645], ["Mg", 0.4371, 0.0083, 0.7434], ["O", 0.085, 0.6113, 0.8634], ["Mg", 0.6554, 0.5358, 0.5926], ["Mg", 0.5058, 0.9855, 0.8562], ["Mg", 0.2272, 0.0278, 0.7864], ["O", 0.2009, 0.6413, 0.7856], ["O", 0.3248, 0.5349, 0.8823], ["O", 0.1108, 0.5066, 0.6494], ["O", 0.2143, 0.8691, 0.817], ["O", 0.8411, 0.9463, 0.7221], ["Mg", 0.0554, 0.7198, 0.8123], ["Mg", 0.1394, 0.3774, 0.6877], ["Mg", 0.7846, 0.6282, 0.8316], ["Mg", 0.4043, 0.8869, 0.9241], ["Mg", 0.6139, 0.4716, 0.6826], ["Mg", 0.727, 0.0161, 0.9259], ["O", 0.2682, 0.9436, 0.7334], ["O", 0.0306, 0.8187, 0.9428], ["O", 0.365, 0.5578, 0.6473], ["Mg", 0.5705, 0.2215, 0.7979], ["O", 0.6727, 0.5571, 0.7908], ["Mg", 0.3461, 0.0745, 0.6012], ["O", 0.6299, 0.6816, 0.476], ["Mg", 0.5805, 0.7282, 0.8427], ["O", 0.6817, 0.3519, 0.5041], ["O", 0.5865, 0.9794, 0.7158], ["O", 0.3339, 0.893, 0.9801], ["O", 0.9229, 0.358, 0.482], ["O", 0.7785, 0.7154, 0.8892], ["O", 0.73, 0.7042, 0.5752], ["Mg", 0.2299, 0.5387, 0.8316], ["Mg", 0.2335, 0.0823, 0.6865], ["Mg", 0.1382, 0.5114, 0.7554], ["Mg", 0.2876, 0.8453, 0.6841], ["O", 0.6936, 0.2174, 0.702], ["Mg", 0.7612, 0.2245, 0.6488], ["Mg", 0.2925, 0.503, 0.505], ["O", 0.757, 0.2334, 0.8781], ["Mg", 0.7639, 0.6408, 0.6736], ["O", 0.3231, 0.2389, 0.5976], ["Mg", 0.1239, 0.9391, 0.6216], ["Mg", 0.8142, 0.4389, 0.519], ["Mg", 0.3322, 0.3313, 0.7705], ["O", 0.9175, 0.6191, 0.7934], ["Mg", 0.4809, 0.7074, 0.5149], ["O", 0.059, 0.0401, 0.7857], ["Mg", 0.5495, 0.5004, 0.938], ["O", 0.5878, 0.3697, 0.832], ["O", 0.4492, 0.8141, 0.6576], ["O", 0.8249, 0.8462, 0.4825], ["Mg", 0.9885, 0.1711, 0.6783], ["O", 0.1657, 0.4549, 0.9398], ["O", 0.8525, 0.0892, 0.6391], ["Mg", 0.6738, 0.7481, 0.9385], ["O", 0.1207, 0.08, 0.969], ["O", 0.6877, 0.5773, 0.9579], ["Mg", 0.726, 0.0794, 0.7335], ["Mg", 0.5016, 0.2932, 0.6047], ["O", 0.6554, 0.2043, 0.6059], ["O", 0.3443, 0.3465, 0.4954], ["O", 0.963, 0.8654, 0.6175], ["Mg", 0.3572, 0.1473, 0.8505], ["O", 0.1193, 0.4221, 0.8069], ["O", 0.0181, 0.4377, 0.7246], ["Mg", 0.7528, 0.7147, 0.5163], ["Mg", 0.5482, 0.4517, 0.7742], ["O", 0.0644, 0.3491, 0.5749], ["O", 0.0617, 0.0076, 0.6818], ["Mg", 0.9842, 0.5008, 0.8339], ["O", 0.55, 0.5934, 0.8834], ["Mg", 0.3683, 0.612, 0.7609], ["O", 0.9843, 0.2472, 0.8284], ["O", 0.5076, 0.0124, 0.6039], ["Mg", 0.7189, 0.0945, 0.8438], ["Mg", 0.1804, 0.6085, 0.9138], ["O", 0.5271, 0.1527, 0.8511], ["Mg", 0.5258, 0.2265, 0.7015], ["O", 0.5123, 0.3517, 0.6633], ["Mg", 0.3806, 0.8381, 0.8132], ["O", 0.5235, 0.448, 0.5776], ["O", 0.0987, 0.0187, 0.8861], ["O", 0.1695, 0.651, 0.9773], ["O", 0.267, 0.7718, 0.9096], ["O", 0.7992, 0.4556, 0.5797], ["Mg", 0.1658, 0.1515, 0.9151], ["O", 0.8764, 0.0955, 0.9365], ["O", 0.2857, 0.974, 0.6425], ["O", 0.9813, 0.02, 0.5151], ["O", 0.0899, 0.7734, 0.4968], ["O", 0.26, 0.5617, 0.5592], ["Mg", 0.5087, 0.0568, 0.5448], ["O", 0.5013, 0.5444, 0.7224], ["O", 0.7739, 0.4838, 0.7007], ["O", 0.6499, 0.1298, 0.9671], ["O", 0.323, 0.7501, 0.5], ["O", 0.7402, 0.7253, 0.7234], ["O", 0.2676, 0.196, 0.8002], ["O", 0.8671, 0.2191, 0.5531], ["Mg", 0.1486, 0.2707, 0.834], ["O", 0.5044, 0.9237, 0.5069], ["O", 0.7152, 0.1417, 0.7883], ["Mg", 0.8759, 0.6016, 0.5804], ["Mg", 0.13, 0.4981, 0.5887], ["O", 0.4617, 0.8217, 0.8661], ["O", 0.5105, 0.223, 0.5426], ["O", 0.7409, 0.8869, 0.9611], ["O", 0.8603, 0.361, 0.967], ["O", 0.1394, 0.5558, 0.4774], ["O", 0.8395, 0.4876, 0.8628], ["Mg", 0.0219, 0.9638, 0.8361], ["O", 0.0307, 0.2596, 0.9211], ["Mg", 0.1975, 0.8056, 0.9622], ["O", 0.6161, 0.6132, 0.6464], ["Mg", 0.0124, 0.2593, 0.5229], ["O", 0.9318, 0.1975, 0.7358], ["Mg", 0.4819, 0.9813, 0.6631], ["O", 0.4585, 0.7248, 0.5761], ["Mg", 0.8625, 0.7793, 0.7629], ["Mg", 0.5145, 0.3831, 0.5208], ["Mg", 0.004, 0.4224, 0.937], ["O", 0.2624, 0.4249, 0.7247], ["O", 0.1615, 0.194, 0.5056], ["Mg", 0.2957, 0.3906, 0.9145], ["O", 0.4602, 0.5404, 0.5015], ["O", 0.2602, 0.2562, 0.8824], ["Mg", 0.1485, 0.0455, 0.5376], ["O", 0.8977, 0.6255, 0.6413], ["O", 0.4749, 0.7188, 0.79], ["Mg", 0.9198, 0.0723, 0.5809], ["O", 0.8726, 0.0351, 0.8434], ["O", 0.702, 0.8748, 0.6405], ["Mg", 0.6912, 0.2302, 0.5478], ["O", 0.1477, 0.2253, 0.6684], ["O", 0.1879, 0.7647, 0.6416], ["O", 0.7208, 0.7775, 0.809], ["Mg", 0.9912, 0.3278, 0.7717], ["Mg", 0.9249, 0.1754, 0.88], ["O", 0.7744, 0.9809, 0.5655]]}, "definitions": "The barrier for holes is the channel's valence edge less the insulator's, and that for electrons is the insulator's conduction edge less the channel's. By our own rule, the glass's valence edge passes over one filled level for every 20 anions, which in oxides usually puts it 0.2 to 0.7 eV under the highest, and with nitrogen can put it further. Its conduction edge passes over up to as many empty levels that are spread over fewer than ten atoms.", "run_times": ["r²SCAN and HSE06 on the channel's crystal in our DFT code (8 atoms): 28 s on 16 vCPUs (AMD EPYC).", "melt, quench and vibrations of the glass with PET-MAD, 6 runs (132 atoms): 2,167 to 2,276 s each on 4 vCPUs (AMD EPYC).", "r²SCAN relaxation of the glass in our DFT code, 6 runs (132 atoms): 111 to 925 s each on 16 vCPUs (AMD EPYC, Intel Xeon).", "levels of the glass in our DFT code, once with HSE06 and twice with dielectric-dependent PBE0, 6 runs (132 atoms): 323 to 548 s each on 16 vCPUs (AMD EPYC).", "melt and quench of the insulator on the channel with PET-MAD, 10 runs (282 atoms): 941 to 1,641 s each on 16 vCPUs (AMD EPYC, Intel Xeon).", "r²SCAN relaxation of the stack in our DFT code, 10 runs (282 atoms): 175 to 472 s each on 16 vCPUs (AMD EPYC, Intel Xeon)."]}